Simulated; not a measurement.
{"formula": "Cs4ReO5", "space_group": "I4", "property": "relaxed structure and formation energy", "method": {"name": "r²SCAN+rVV10", "program": "dft"}, "notes": ["A learned potential took the relaxation's first steps, and DFT finished it. No distortion of lower symmetry was looked for, except any that an order of spins or orbitals brings, so the crystal may be unstable against one.", "The values with spin–orbit coupling rest on a further run, with no atom moved and the spins started along c. All the others leave it out.", "The hull is built from a list of measured and predicted phases of these elements, in the same method. Most of those were relaxed by a learned potential and then loosely by DFT, which in a few left the potential's cell as it was.", "In our tests the cohesive energies of 22 transition metals missed by 0.4 eV per atom on average, and a compound carries its elements' errors in proportion.", "A label such as O1 counts that element's sites, in the structure's order.", "The formation energy is relative to bcc Cs, hcp Re and O₂ molecules.", "Our list of phases has no other structure of this formula, so none was compared.", "Without a U, the gap in r²SCAN+rVV10 of a compound with moments on an open d shell can be several times too narrow.", "The magnetic orders were compared without spin–orbit coupling, which is strong on Re, and can change which is lowest.", "r²SCAN+rVV10 can choose the wrong magnetic order, or give one to a crystal that really has none."], "caution": "Some of these results are doubtful; see the notes after them.", "structure": {"cell": {"a": 8.711, "c": 5.968}, "sites": [["Cs", "8c", 0.1022, 0.3035, 0], ["Re", "2a", 0, 0, 0.4507], ["O", "2a", 0, 0, 0.1558], ["O", "8c", 0.0699, 0.1983, 0.5354]], "relaxed_in": "r²SCAN+rVV10", "before_relaxation": {"source": "a calculated one from the Alexandria database", "space_group": "I4", "cell": {"a": 8.895, "c": 6.345}, "sites": [["Cs", "8c", 0.1142, 0.2972, 0], ["Re", "2a", 0, 0, 0.4674], ["O", "2a", 0, 0, 0.1854], ["O", "8c", 0.0642, 0.1978, 0.5518]]}}, "values": {"formation_energy_eV_per_atom": -1.804, "energy_above_hull_meV_per_atom": 45, "cohesive_energy_eV_per_atom": 4.34, "band_gap_eV": 0.78, "gap_is_direct": false, "least_direct_gap_eV": 0.84, "density_g_per_cm3": 5.85, "volume_Å3_per_atom": 22.64, "magnetic_order": "ferromagnetic", "kind_of_order_is_decided_in_this_method": false, "net_moment_μB_per_formula_unit": 1.0, "formation_energy_with_spin_orbit_eV_per_atom": -1.8, "band_gap_with_spin_orbit_eV": 0.7, "dimensions_of_bonding": 3, "is_polar": true, "nearest_neighbours_Å": {"Re–O": 1.76, "Cs–O": 2.86}, "neighbours": {"Cs": "6 O (4 at 2.86 to 2.94 and 2 at 3.34 to 3.69 Å) [3 more O at 4.32 to 4.38 Å]", "Re": "5 O (1 at 1.76 and 4 at 1.90 Å) [ReO₅ square pyramid]", "O1": "1 Re at 1.76 Å and 4 Cs at 2.94 Å", "O2": "1 Re at 1.90 Å and 5 Cs (3 at 2.86 to 2.93 and 2 at 3.34 to 3.69 Å)"}, "shortest_distances_of_other_pairs_Å": {"Cs–Cs": 3.86, "Cs–Re": 3.88}, "lowest_mixture_of_other_formulas": [{"formula": "Cs5ReO6", "space_group": "C2/m", "share_of_atoms": 0.6, "formation_energy_eV_per_atom": -1.842, "structure_is_by_analogy": true}, {"formula": "Cs3ReO4", "space_group": "I-42m", "share_of_atoms": 0.4, "formation_energy_eV_per_atom": -1.86, "structure_is_from": "Alexandria"}], "energy_above_that_mixture_meV_per_atom": 45}, "notes_on_the_results": {"notes": ["Another state ties with parallel spins, which are shown by convention.", "The lowest orders that were compared lie within 1 meV per magnetic atom of each other, so in this method the crystal would order only below about 10 K, if at all, unless other pairs of spins couple more strongly.", "The magnetic order is undecided, since the lowest states are too close to rank with confidence.", "The gap depends on the order: in r²SCAN+rVV10 and on the same k-points, another state, with opposed spins and no net moment, has a gap that is 0.09 eV wider.", "The band gap is indirect, from Γ to a point near k = (0.36, 0.09, 0.04). At their nearest, the two edges' k-points lie 0.27 Å⁻¹ apart. Both edges of the gap belong to the majority spin. The least direct gap within one spin lies at a point near k = (0.2, 0.07, 0). Here k is in the reciprocal axes of the conventional cell."], "on_the_method": {"known_error": "On compounds with a large volume per atom in our tests, it missed measured formation enthalpies by 0.06 eV per atom and volumes by 1.7% on average. Its competing phases and elements may have used any of our builds. Put on one zero, their energies agreed within 0.13 meV per atom in nine of ten, but about one magnetic run in fifty ended in another state."}}, "run_times": {"relaxation_and_ground_state": ["The learned potential PET-MAD, first guess at the structure, which DFT may not use (10 atoms): 10 s on 4 vCPUs (Intel Xeon).", "r²SCAN+rVV10 single point, 5 runs: from 8 s (10 atoms, 45 k-points, spin-polarised) to 21 s (20 atoms, 24 k-points, spin-polarised, light settings) on 4 vCPUs (Intel Xeon), summing to 69 s.", "r²SCAN+rVV10 single point, 5 runs (spin-polarised): from 9 s (20 atoms, 48 k-points, light settings) to 18 s (20 atoms, 90 k-points) on 16 vCPUs, summing to 70 s.", "r²SCAN+rVV10 relaxation (10 atoms, 96 k-points, spin-polarised, 6 steps): 13 s on 16 vCPUs (Intel Xeon).", "r²SCAN+rVV10 single point with band energies, 3 runs (10 atoms, 180 k-points, spin-polarised): from 8 s (bands at 38 k-points) to 29 s (bands at 93 k-points) on 16 vCPUs, summing to 56 s.", "r²SCAN+rVV10 single point with band energies (10 atoms, 48 k-points, bands at 17 k-points, spin-polarised): 25 s on 4 vCPUs (Intel Xeon).", "r²SCAN+rVV10+SOC single point with band energies (10 atoms, 48 k-points, bands at 17 k-points): 13 s on 16 vCPUs (Intel Xeon).", "Together these used 47 vCPU-minutes."]}}